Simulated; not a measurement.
{"material": "amorphous SiO₂/largely crystalline HfO₂ with an oxide layer of 50% B and 50% In", "family": "dipole layers between amorphous silica and largely crystalline hafnia", "design": {"dopant": "B", "codopant": "In", "share": 50}, "added_cations_1e14_per_cm2": {"B": 3.63, "In": 3.63}, "method": "Learned potentials made this structure. NEP89 quenched the two films, and PET-MAD relaxed them, and then, with every mass set to 25 u, melted the middle of the stack at 5000 K, held it at 3200 K for 4.5 ps, cooled it to 1400 K in 9 ps and then to 100 K, and relaxed it. r²SCAN at 500 eV (PAW, Γ point, dipole correction) then relaxed it for up to 12 steps, towards 0.12 eV/Å. Atoms tagged 0 stayed where the potentials put them, and those tagged 2 moved as one body. The undoped stacks' and crystalline oxides' values were calculated beforehand in the DFT code, with the same PAW files. A threshold shift is the vacuum step of a blank, which is the same stack with a layer of HfO₂, less this stack's.", "check_against_measurements": "This method missed its check: for six elements, differences between mean shifts were 0.32 V off, where 0.25 was allowed and predicting no change gives 0.44. That supports a large change's direction, and not its size. The other quantities are unchecked. No measured shift was compared for B. No measured shift was compared for In.", "limits": "There is no silicon channel, gate metal or fixed charge, and the layer was put at the interface by hand. The potentials have no explicit long-range electrostatics. PET-MAD's energies favour large dipoles more than r²SCAN's do, so it probably exaggerates differences between layers. The slab's free faces can set its gap. The melt's height is fixed by an assumed volume for each oxide, which the added thickness mostly repeats.", "note": "This is one small glass. Its step scatters from glass to glass by 0.6 to 1.2 V, depending on the layer, so only the mean of many is a prediction. A state's shares are as the DFT code divides it among the atoms, and another division would give other shares.", "zero_of_the_shifts": "The blank only adds HfO₂ to HfO₂, which should shift nothing, yet its vacuum step lies 0.26 ± 0.05 V from that of the stack with no layer, for an unknown cause. So the zero of these shifts is unsure by about that much, and those from the blank were mostly more negative than the measured ones. This layer's mean shift is negative from the blank and positive from the stack with no layer, so the calculation doesn't show which way it moves a threshold.", "threshold_shift_of_all_cells_V": {"mean": -0.071, "standard_error": 0.074, "cells": 126, "mean_from_the_stack_with_no_layer": 0.189}, "r2SCAN": {"vacuum_step_hafnia_less_silica_eV": -1.049, "slab_gap_eV": 4.031, "highest_filled_state_shares": {"O": 0.95, "Si": 0.0, "Hf": 0.04, "In": 0.01, "B": 0.0}, "lowest_empty_state_shares": {"O": 0.56, "Si": 0.04, "Hf": 0.08, "In": 0.28, "B": 0.03}, "threshold_shift_V": 0.051, "largest_force_left_eV_per_angstrom": 0.109, "dopants": {"B": {"effective_coordination_number": 2.72, "oxygen_bond_angstrom": 1.34, "share_of_its_oxygens_on_Si": 0.3, "share_of_its_oxygens_on_Hf": 0.5}, "In": {"effective_coordination_number": 5.27, "oxygen_bond_angstrom": 2.147, "share_of_its_oxygens_on_Si": 0.1, "share_of_its_oxygens_on_Hf": 0.81}}, "Si_O_Si_bridges": 45, "oxygens_on_one_Si": 6, "O_O_bonds": 0}, "structure_from_the_learned_potentials": {"cell_angstrom": [10.5, 10.5, 29.0], "elements": "O O Si Si Si Si O Si O O O Si O O O O O O O O Si Si Si Si O O O O O O O Si O O O O O O Si O Si O O O Si Si Si Si O O Si Si Si O O O Si O O O O O O Si Si Si O O O O O O Hf O O O Hf O Hf O O Hf Hf O Hf O O O O Hf O Hf Hf O O O O O O O O O O O O O O O O Hf O O Hf Hf O Hf O O O O Hf Hf Hf O Hf Hf Hf Hf O O O O O O Hf O O O O Hf Hf O O Hf O O O O O In O B O B O In B In O In O O B O", "tags": "01000011111001110101001001000010001001101101101111101111101100010011000011211122222122212221112211222121211111121222211212121221121122211211212111111111111111111111", "positions_angstrom": [[1.488, 1.186, 6.996], [3.479, 1.408, 9.928], [5.208, 3.607, 6.34], [2.001, 6.512, 8.561], [0.108, 1.765, 7.69], [2.524, 10.424, 6.77], [9.565, 8.233, 14.881], [7.226, 10.302, 15.294], [3.289, 3.093, 11.83], [3.524, 0.361, 12.297], [9.2, 2.734, 11.14], [10.142, 4.735, 7.99], [2.964, 9.984, 8.289], [9.17, 7.944, 10.218], [4.523, 9.529, 10.29], [7.434, 9.824, 13.748], [0.076, 7.246, 5.196], [9.878, 5.264, 14.166], [6.92, 10.474, 6.208], [5.4, 8.74, 12.588], [5.449, 0.636, 6.542], [6.545, 5.991, 6.481], [3.918, 4.595, 11.654], [3.738, 6.014, 6.205], [5.057, 3.62, 7.956], [6.826, 4.034, 10.072], [7.717, 6.801, 5.726], [5.443, 2.107, 5.863], [2.614, 6.814, 5.372], [1.752, 9.341, 5.838], [2.159, 7.181, 9.985], [5.653, 4.68, 9.019], [9.348, 0.839, 7.181], [1.266, 7.563, 7.564], [7.296, 9.539, 11.035], [9.539, 5.99, 7.17], [3.376, 6.123, 7.79], [2.832, 8.326, 12.142], [8.403, 4.098, 10.515], [9.103, 8.836, 6.311], [4.062, 9.361, 11.85], [0.366, 1.912, 9.239], [10.342, 3.314, 7.21], [9.348, 3.308, 16.332], [6.227, 4.348, 13.841], [9.23, 7.217, 6.125], [2.831, 1.589, 11.421], [7.029, 8.906, 12.498], [4.474, 4.966, 10.14], [9.099, 4.353, 9.108], [10.284, 1.552, 10.679], [4.172, 0.146, 9.167], [1.994, 7.043, 11.586], [6.78, 5.674, 14.6], [8.819, 5.441, 11.365], [0.384, 7.06, 11.97], [9.298, 6.981, 11.529], [7.96, 9.428, 8.405], [1.178, 1.464, 11.541], [9.533, 0.113, 10.438], [6.523, 4.466, 5.914], [3.907, 4.44, 5.777], [3.986, 0.092, 6.022], [8.507, 9.422, 9.96], [1.427, 7.761, 5.948], [8.323, 10.082, 6.979], [5.115, 4.751, 12.728], [2.712, 5.648, 12.016], [5.176, 6.732, 6.014], [1.083, 5.178, 8.601], [6.45, 5.825, 8.132], [5.37, 0.556, 8.162], [7.389, 6.981, 19.594], [4.004, 3.147, 18.095], [7.476, 4.317, 21.982], [2.197, 7.015, 15.176], [0.71, 2.32, 16.376], [9.283, 6.027, 19.852], [7.477, 8.098, 23.36], [0.482, 6.852, 21.779], [3.977, 4.323, 21.991], [5.727, 5.434, 22.265], [3.975, 8.101, 23.366], [5.638, 3.001, 20.065], [5.727, 0.19, 22.273], [0.477, 4.322, 21.991], [9.226, 1.552, 23.753], [5.712, 5.675, 20.196], [2.226, 1.557, 23.76], [3.976, 2.853, 23.384], [5.727, 1.554, 23.751], [9.255, 10.037, 18.265], [3.948, 1.749, 19.682], [2.238, 3.003, 19.879], [2.227, 9.249, 23.797], [2.226, 4.002, 23.804], [9.255, 5.99, 16.65], [7.975, 8.506, 18.51], [9.223, 3.998, 23.802], [0.479, 9.576, 21.981], [3.969, 1.604, 21.798], [5.567, 8.111, 19.36], [2.225, 6.807, 23.744], [2.467, 8.206, 19.517], [7.475, 1.6, 21.796], [5.544, 3.375, 14.973], [9.019, 3.139, 19.813], [2.24, 5.658, 20.16], [4.032, 5.708, 18.15], [2.352, 4.426, 18.367], [4.508, 1.424, 15.743], [3.965, 6.852, 21.78], [7.374, 1.869, 19.694], [0.478, 8.099, 23.365], [5.729, 9.245, 23.792], [2.227, 0.195, 22.278], [7.477, 9.572, 21.974], [0.187, 1.093, 18.039], [0.204, 1.971, 14.526], [3.975, 9.576, 21.981], [0.339, 2.143, 19.772], [0.476, 2.852, 23.385], [5.609, 4.357, 18.577], [9.228, 6.802, 23.733], [8.868, 4.356, 18.015], [9.227, 5.433, 22.265], [2.226, 5.439, 22.269], [3.967, 6.993, 19.7], [5.686, 0.457, 20.132], [5.73, 3.999, 23.803], [7.468, 3.569, 13.143], [9.216, 0.559, 20.136], [5.725, 6.805, 23.731], [0.478, 1.604, 21.798], [7.476, 2.85, 23.381], [7.184, 5.676, 18.129], [7.183, 3.2, 18.025], [9.225, 9.243, 23.79], [6.838, 1.394, 15.19], [8.55, 6.513, 14.885], [9.228, 0.189, 22.274], [0.075, 8.858, 19.229], [7.475, 6.846, 21.777], [0.663, 7.029, 19.597], [3.116, 8.653, 16.857], [6.237, 9.382, 16.122], [1.884, 3.966, 16.283], [2.35, 0.973, 16.677], [4.213, 0.474, 17.95], [0.746, 5.664, 15.85], [1.215, 6.189, 17.867], [5.639, 2.063, 15.328], [8.116, 7.587, 12.604], [2.638, 7.83, 16.039], [0.199, 9.277, 16.726], [1.896, 9.832, 18.247], [3.713, 1.0, 16.746], [5.965, 9.723, 18.166], [0.394, 3.672, 18.321], [9.142, 3.171, 14.183], [7.514, 0.624, 18.149], [2.224, 0.501, 20.032], [9.756, 9.22, 15.77], [8.764, 10.226, 15.963]]}, "structure_after_r2SCAN": {"cell_angstrom": [10.5, 10.5, 29.0], "elements": "O O Si Si Si Si O Si O O O Si O O O O O O O O Si Si Si Si O O O O O O O Si O O O O O O Si O Si O O O Si Si Si Si O O Si Si Si O O O Si O O O O O O Si Si Si O O O O O O Hf O O O Hf O Hf O O Hf Hf O Hf O O O O Hf O Hf Hf O O O O O O O O O O O O O O O O Hf O O Hf Hf O Hf O O O O Hf Hf Hf O Hf Hf Hf Hf O O O O O O Hf O O O O Hf Hf O O Hf O O O O O In O B O B O In B In O In O O B O", "tags": "01000011111001110101001001000010001001101101101111101111101100010011000011211122222122212221112211222121211111121222211212121221121122211211212111111111111111111111", "positions_angstrom": [[1.488, 1.186, 6.996], [3.479, 1.414, 9.918], [5.208, 3.607, 6.34], [2.001, 6.512, 8.561], [0.108, 1.765, 7.69], [2.524, 10.424, 6.77], [9.47, 8.426, 14.797], [7.152, 10.475, 15.157], [3.29, 3.113, 11.803], [3.495, 0.378, 12.281], [9.18, 2.762, 11.15], [10.142, 4.735, 7.99], [2.964, 9.984, 8.289], [9.136, 7.969, 10.21], [4.504, 9.527, 10.286], [7.4, 9.952, 13.632], [0.076, 7.246, 5.196], [9.723, 5.513, 14.061], [6.92, 10.474, 6.208], [5.37, 8.77, 12.575], [5.449, 0.636, 6.542], [6.545, 5.991, 6.481], [3.847, 4.636, 11.601], [3.738, 6.014, 6.205], [5.057, 3.62, 7.956], [6.813, 4.039, 10.062], [7.717, 6.801, 5.726], [5.443, 2.107, 5.863], [2.614, 6.814, 5.372], [1.752, 9.341, 5.838], [2.129, 7.226, 9.963], [5.653, 4.68, 9.019], [9.348, 0.839, 7.181], [1.266, 7.563, 7.564], [7.239, 9.587, 10.969], [9.539, 5.99, 7.17], [3.376, 6.123, 7.79], [2.811, 8.337, 12.126], [8.386, 4.123, 10.514], [9.103, 8.836, 6.311], [4.029, 9.378, 11.842], [0.327, 1.914, 9.242], [10.342, 3.314, 7.21], [9.184, 3.528, 16.183], [6.124, 4.523, 13.767], [9.23, 7.217, 6.125], [2.82, 1.611, 11.403], [6.983, 8.978, 12.436], [4.447, 4.983, 10.103], [9.096, 4.355, 9.107], [10.262, 1.571, 10.691], [4.172, 0.146, 9.167], [1.947, 7.08, 11.562], [6.657, 5.844, 14.534], [8.802, 5.486, 11.332], [0.349, 7.128, 11.956], [9.266, 7.02, 11.526], [7.96, 9.428, 8.405], [1.171, 1.494, 11.526], [9.518, 0.126, 10.463], [6.523, 4.466, 5.914], [3.907, 4.44, 5.777], [3.986, 0.092, 6.022], [8.494, 9.449, 9.954], [1.427, 7.761, 5.948], [8.323, 10.082, 6.979], [5.001, 4.922, 12.679], [2.6, 5.643, 11.934], [5.176, 6.732, 6.014], [1.083, 5.178, 8.601], [6.45, 5.825, 8.132], [5.37, 0.556, 8.162], [7.226, 7.236, 19.437], [3.836, 3.405, 17.928], [7.3, 4.629, 21.828], [2.03, 7.34, 14.967], [0.589, 2.597, 16.225], [9.117, 6.292, 19.713], [7.301, 8.41, 23.207], [0.306, 7.163, 21.626], [3.801, 4.635, 21.838], [5.552, 5.745, 22.111], [3.799, 8.413, 23.213], [5.466, 3.286, 19.906], [5.551, 0.501, 22.12], [0.301, 4.634, 21.837], [9.051, 1.864, 23.6], [5.538, 5.96, 20.036], [2.05, 1.869, 23.607], [3.801, 3.165, 23.231], [5.551, 1.866, 23.597], [9.108, 10.294, 18.147], [3.78, 2.03, 19.531], [2.081, 3.3, 19.728], [2.051, 9.561, 23.644], [2.051, 4.313, 23.65], [9.119, 6.214, 16.545], [7.822, 8.767, 18.375], [9.047, 4.309, 23.649], [0.304, 9.888, 21.827], [3.793, 1.916, 21.644], [5.406, 8.382, 19.198], [2.049, 7.118, 23.591], [2.312, 8.486, 19.289], [7.299, 1.911, 21.642], [5.461, 3.544, 14.896], [8.862, 3.407, 19.651], [2.069, 5.959, 20.002], [3.867, 5.983, 18.0], [2.196, 4.709, 18.216], [4.428, 1.57, 15.599], [3.789, 7.164, 21.627], [7.209, 2.145, 19.535], [0.303, 8.411, 23.212], [5.553, 9.557, 23.639], [2.051, 0.507, 22.125], [7.301, 9.884, 21.821], [0.052, 1.344, 17.879], [0.111, 2.236, 14.375], [3.799, 9.888, 21.827], [0.195, 2.41, 19.615], [0.301, 3.164, 23.232], [5.443, 4.626, 18.418], [9.052, 7.114, 23.579], [8.707, 4.593, 17.859], [9.051, 5.745, 22.111], [2.05, 5.751, 22.116], [3.803, 7.278, 19.542], [5.518, 0.744, 19.98], [5.554, 4.311, 23.65], [7.343, 3.757, 13.016], [9.046, 0.843, 19.978], [5.549, 7.117, 23.578], [0.303, 1.916, 21.645], [7.301, 3.162, 23.228], [7.02, 5.938, 17.975], [7.011, 3.455, 17.87], [9.05, 9.554, 23.637], [6.741, 1.553, 14.998], [8.394, 6.739, 14.805], [9.052, 0.501, 22.12], [-0.093, 9.139, 19.138], [7.299, 7.158, 21.623], [0.482, 7.305, 19.445], [2.996, 8.992, 16.609], [6.158, 9.562, 15.984], [1.733, 4.263, 16.125], [2.221, 1.275, 16.5], [4.047, 0.729, 17.815], [0.623, 5.985, 15.701], [1.051, 6.465, 17.716], [5.551, 2.219, 15.188], [8.056, 7.652, 12.561], [2.51, 8.173, 15.794], [0.106, 9.49, 16.627], [1.744, 10.111, 18.072], [3.578, 1.248, 16.595], [5.807, 9.99, 18.007], [0.244, 3.917, 18.147], [9.03, 3.418, 14.047], [7.358, 0.882, 17.992], [2.042, 0.798, 19.871], [9.67, 9.425, 15.668], [8.68, 10.443, 15.838]]}, "run_times": ["melt and quench of 2 cells with the learned potential PET-MAD, 64 runs (164 atoms): 2,041 to 6,182 s each on 4 vCPUs (AMD EPYC, Intel Xeon).", "r²SCAN relaxation, 128 runs (164 atoms): 115 to 1,090 s each on 16 vCPUs (AMD EPYC, Intel Xeon).", "HSE06 single point, 4 runs (164 atoms): 442 to 849 s each on 16 vCPUs (AMD EPYC, Intel Xeon)."]}